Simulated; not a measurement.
{"formula": "YZnAl3", "space_group": "I4mm", "property": "Bader charges", "method": {"name": "r²SCAN, with Bader's analysis of the density", "program": "our DFT code", "known_error": "In our tests on over 100 crystals, our DFT code's and VASP's mean charges of an element differed by 0.01 e in the median, and by about 0.3 e at most, in perchlorates, where our DFT code's match a calculation with all the electrons."}, "notes": ["Sites are numbered by element in the order of the structure's list, and are given only where an element's atoms differ by 0.05 e or more.", "A Bader charge is not an oxidation state: in a salt it's usually smaller, and in an alloy it also counts how the atoms share the space.", "Our own script averages the atoms' charges, and gives any maximum of the density on a bond between two like atoms of a non-metal or metalloid to those atoms.", "Electrons between the atoms, as in an electride, count as an atom's unless the density has a maximum there."], "structure": {"cell": {"a": 4.141, "c": 10.963}, "sites": [["Y", "2a", 0, 0, 0], ["Zn", "2a", 0, 0, 0.3894], ["Al", "2a", 0, 0, 0.6073], ["Al", "4b", 0, 0.5, 0.2554]], "relaxed_in": "r²SCAN", "starting_structure": "a calculated one from the Alexandria database"}, "values": {"mean_charges_e": {"Y": 1.59, "Zn": -2.19, "Al": 0.2}, "charges_of_unlike_sites_e": {"Al1": -0.45, "Al2": 0.53}, "mean_basin_volumes_Å3": {"Y": 17.1, "Zn": 26.7, "Al": 16.8}}, "ground_state": {"method": "r²SCAN", "program": "our DFT code", "energy_above_hull_meV_per_atom": 33, "magnetic_order": "none"}, "run_times": {"this_property": ["Our DFT code, r²SCAN single point with Bader charges (5 atoms, 864 k-points): 9 s on 4 vCPUs (AMD EPYC)."]}}